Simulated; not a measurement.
{"formula": "WMoSe4", "space_group": "Cmm2", "property": "point defect", "of": {"defect": "F on Se's site", "site": ["Se", "4e", 0, 0.1247, 0.3323]}, "method": {"name": "HSE06 supercell at one k-point, with the atoms held where r²SCAN+rVV10 left them after a search in PBEsol, and corrected for its size, with a higher spin's energy counted from its closed shell's by a second code", "program": "VASP 6.6.1, with our DFT code for the band gap and the permittivities, our DFT code for the energy of a higher spin against its closed shell, and pydefect 0.10.1 for the correction", "known_error": "Twenty donors' levels were 0.13 eV from measured ones on average, but the eight deeper than 0.1 eV were 0.3 off and the worst 1.2. None of those checks against measurement had a state whose energy was counted from its closed shell's by a second code, as one is here."}, "notes": ["Charges from +1 to −1 were calculated, in a supercell of 48 atoms whose images lie 10.1 Å apart. There, at one mean-value k-point, away from Γ, VASP relaxed eleven defect structures with PBEsol, and then, with r²SCAN+rVV10, the best at each charge that the defect held. A relaxation stops, often at its first step in the second functional, once it is predicted to gain under 4 meV more in the first or 8 meV in the second, and that gain is counted. One that runs out of steps may have up to 50 meV left. The size correction (after Kumagai and Oba) uses a static permittivity of 6.2 to 15.4 by axis. Of two sites it is on the one that is lowest at a charge of +1, by 0.08 eV in PBEsol. Its other charges were started only there, and on another site its levels may differ."], "caution": "The crystal's structure or ground state is in some doubt; see the notes after the results.", "values": {"host_band_gap_eV": 1.5, "stable_charges": [1, 0, -1], "transition_levels": [{"charges": "+1/0", "above_valence_band_eV": 0.72, "below_conduction_band_eV": 0.78}, {"charges": "0/-1", "above_valence_band_eV": 1.26, "below_conduction_band_eV": 0.24}]}, "structure": {"cell": {"a": 3.311, "b": 13.329, "c": 5.713}, "sites": [["W", "2a", 0, 0, 0], ["Mo", "2b", 0, 0.5, 0.4978], ["Se", "4e", 0, 0.1247, 0.3323], ["Se", "4e", 0, 0.3756, 0.8327]], "relaxed_in": "r²SCAN+rVV10", "starting_structure": "a calculated one from the Open Quantum Materials Database"}, "ground_state": {"method": "r²SCAN+rVV10", "program": "our DFT code", "energy_above_hull_meV_per_atom": 6, "magnetic_order": "none"}, "notes_on_the_results": {"notes": ["VASP then ran HSE06 on four of the defect's structures and on the perfect cell, with the atoms held. Those are the states that were stable in r²SCAN or might become so, and the hybrid hasn't tested any other charge. The valence-band top is the perfect cell's highest level, moved by r²SCAN's step from its k-point to the true top, and the gap of 1.5 eV is HSE06's by our DFT code. These values leave out spin–orbit coupling, which narrows the ground state's gap by 0.04 eV.", "As the Fermi level rises through the gap, the defect's charge goes from +1 to 0, then −1. (+1/0) lies 0.72 eV above the valence-band top and 0.78 eV below the conduction-band bottom. (0/−1) lies 1.26 eV above the valence-band top and 0.24 eV below the conduction-band bottom.", "At a charge of +1, it has 1 W at 2.18 Å and 2 Mo at 2.24 Å, where Se had 1 W at 2.52 Å and 2 Mo at 2.53 Å, and lies 0.5 Å off the site. At a charge of 0, with one unpaired electron and 75% of the atoms' spin on one Mo, it has 1 W at 2.13 Å and 1 Mo at 2.18 Å, where Se had 1 W at 2.52 Å and 2 Mo at 2.53 Å (of which 1 Mo is now 2.73 Å away), and lies 0.5 Å off the site. At a charge of −1, with two unpaired electrons and 76% of the atoms' spin on two Mo, it has 1 W at 2.06 Å and 2 Mo at 2.60 to 2.70 Å, where Se had 1 W at 2.52 Å and 2 Mo at 2.53 Å, and lies 0.5 Å off the site.", "Where a closed shell's last filled and first empty orbitals lay close in energy and were at least partly localised, our DFT code relaxed it in r²SCAN+rVV10 both without spin and as a triplet. For the charge of −1, where they lay 0.54 eV apart, the triplet was then relaxed in VASP too, and there it lies 0.10 eV lower than the closed shell, and so takes its place. So the spin at −1 is unsure in r²SCAN+rVV10. Our DFT code then ran HSE06 on both spins, each held at its own structure in r²SCAN+rVV10. The higher spin's energy is VASP's for the closed shell plus our DFT code's difference, and its atoms' spins are our DFT code's, by Hirshfeld's partition. In HSE06 the triplet at −1 is 0.27 eV lower than the closed shell, and takes its place. No state with opposed spins and no net moment was sought.", "Each charge's spin was chosen in PBEsol, unless a triplet was run as above, and at a k-point that splits degenerate levels, so a higher one may be the true one. Only the nearest neighbours are listed, so longer bonds may be left out.", "The remaining notes are on the crystal's structure and ground state.", "Another structure of this formula, one from the Materials Project in space group P-6m2, lies 5 meV per atom below the crystal.", "At its size, the gap in r²SCAN+rVV10 is typically 20 to 40% too narrow, by our tests, and can be under half the real one."]}, "run_times": {"this_property": ["Our DFT code, r²SCAN single point, 2 runs (6 atoms): 8 s (80 k-points) and 12 s (360 k-points) on 4 vCPUs (AMD EPYC).", "Our DFT code, r²SCAN single point with band energies, 4 runs (6 atoms): from 9 s (80 k-points, bands at 10 k-points) to 15 s (80 k-points, bands at 100 k-points) on 4 vCPUs (AMD EPYC), summing to 47 s.", "Our DFT code, HSE06 single point with band energies (6 atoms, 144 k-points, bands at 4 k-points): 81 s on 16 vCPUs (AMD EPYC).", "Our DFT code, r²SCAN DFPT Γ-point phonons, permittivity and Born charges with their ground state (6 atoms, 144 k-points, further k-points of its own for the field's response): 37 s on 16 vCPUs (AMD EPYC).", "pydefect, finite-size charge corrections, 18 runs: 2 to 4 s each on 4 vCPUs (AMD EPYC), summing to 44 s.", "Our DFT code, r²SCAN+rVV10 relaxation of a supercell's atoms, to compare its spins, 2 runs (48 atoms, 1 k-point): 2.0 min (2 steps) and 8.9 min (spin-polarised, 6 steps) on 4 vCPUs (Intel Xeon).", "Our DFT code, HSE06 single point of a supercell, to compare its spins, 2 runs (48 atoms, 1 k-point): 3.9 min and 9.7 min (spin-polarised) on 4 vCPUs (Intel Xeon).", "Its runs, timed or not, include those on the perfect crystal, and the semilocal search for the defect's structures."]}}